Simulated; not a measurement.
{"subject": "A step of wet etching: the Si–C bond of Si(CH₃)(OH)₂–CH₃, attacked in water by water, with 3 further water molecules", "context": "The cluster is a free molecule that stands for one site of a low-k organosilicate, with no lattice to hold it. The etchant is met in rinses and every aqueous bath. Clusters and etchants are crossed systematically, so this needn't be a workable etch, and one step's rate isn't a film's etch rate.", "cluster_smiles": "C[Si:1](O)(O)[CH3:2]", "etchant_smiles": "[OH2:3]", "numbered_atoms": "1 is the centre, 2 leaves it, and 3 or an atom like it attacks. Protons on N, O, S and halogens are free to move, so the names are of the starting forms.", "total_charge": 0, "method": {"search": "A learned potential (OrbMol-v2), with a correction for the solvent that we fitted to DFT, searched at random for the complexes, intermediates and saddles, with protons passing directly or by way of the other molecules. It kept only paths on which the named etchant breaks the named bond, though a water may bind the centre too, and which leave the cluster's other bonds whole. So an attack by another of the molecules, on another bond or on a capping group may be faster. Most of that search ran on a quicker network that we taught to copy the potential, which then refined the lowest. All structures are closed shells, so no path by way of radicals, or of the solid's own electrons and holes, was searched.", "structures_and_vibrations": "B3LYP-D4 in PySCF, in a C-PCM continuum of water with SMD's radii (but at least 2 Å for metals), then converged the lowest candidates, followed each saddle downhill to both its ends by relaxations in short steps, and gave the vibrations, by differences of its forces. Its basis is def2-SVP on H to F, and def2-TZVP on heavier atoms without the main groups' f functions, with diffuse functions on N, chalcogens and halogens. Every structure, vibration and energy here is from DFT or beyond. ", "energies": "Final energies are single points by PySCF, in the def2-TZVPD basis with density fitting, in SMD's continuum of water at 25 °C, with SMD18's radii for Br and I and at least 2 Å for each metal. Elements past Kr have def2's scalar-relativistic core potentials, and there is no other relativity, no spin–orbit coupling and no counterpoise correction. The second continuum is C-PCM, with 1.2 times the van der Waals radii (1.32 Å for H, and at least 2.4 Å for metals) and no surface tensions. The values in a vacuum are on the same structures. There most ions with two or more negative charges don't bind their last electrons, which only the basis holds in. CCSD(T) is a composite estimate of its basis limit in a vacuum, with ωB97M-V's solvation energy added: Hartree–Fock in quadruple zeta, MP2's correlation extrapolated from triple and quadruple zeta (both by PySCF), and Psi4's DLPNO-CCSD(T) less its local MP2 in triple zeta, with its normal cut-offs, but for a tight one on pairs and looser ones on triples. The bases are jun-cc-pV(n+d)Z for H, B to F and Al to Cl, cc-pwCVnZ for the d block, and aug-cc-pwCVnZ less its highest diffuse shell for the heavier p block, with core potentials from Cu on. The d block's outer cores and the heavier p block's d shells are correlated, and other cores are frozen. On 14 small reactions of ours, the local approximation was 0.014 eV (0.6% of their mean size) from canonical CCSD(T) on average, and at most 0.04 eV (3%), and bound every complex a little too weakly.", "charges_and_bond_orders": "Charges, Wiberg's bond orders (both in intrinsic atomic orbitals) and frontier levels are ωB97M-V's in SMD. Atoms are numbered by their lines in that point's own structure, and angles are in degrees.", "free_energies": "A free energy adds to each method's energy the zero-point and thermal terms of a rigid rotor and harmonic oscillator, with Grimme's free-rotor entropy for soft modes, at 1 mol/L. Each state is the lowest arrangement that was found for it, with no symmetry number or entropy of conformers, so values are for one bond. Changes of conformer and of hydrogen bonds, the moves of protons away from an intermediate's centre or within the reactants' and products' complexes, and a metal's uptake of water are all taken to be fast.", "barriers_and_rates": "The barrier is the largest rise in free energy along the path, from the separate reactants, their complex, or any intermediate that is reached before that rise's top. B3LYP-D4, with estimated thermal terms, judges which minima off the path are so reached. But where such a minimum seemed deep enough to raise the barrier, and its way in lay within about 30 kJ/mol of that top, ωB97M-V at 25 °C settles it for all methods. Every method's barrier is along the path that is lowest by ωB97M-V, which needn't be its own lowest. Rates are Eyring's, with no tunnelling or recrossing. The continuum is that of pure water at 25 °C at every temperature, which is a rough stand-in for a hot or concentrated bath, and its own entropy is counted in the energy. Bringing molecules together costs a gas's entropy here, so a barrier from the separate reactants probably grows too fast with temperature, by roughly 15 kJ/mol in 100 K, and these rates give no reliable activation energy."}, "known_errors": "These calculations missed their check against measurements, in every method. On 31 measured rates of molecules in water, ωB97M-V's barriers are 13 kJ/mol (17%) off on average, which is over a hundredfold in rate. It orders 49 of 53 clearly different pairs of molecules' rates rightly, but its differences are about as far off as the measured ones are large. Against 19 etch rates of Si, Ge and their compounds, each taken as one site's barrier, it's 27 kJ/mol (30%) off, and orders only 16 of 21 clear pairs rightly, so it doesn't predict selectivities. Its 22 activation energies are 30 kJ/mol (51%) too low on average. No molecule tested an oxidation, fluoride's attack on Si, or any bond of Si or Ge but Si–O, and nothing tested HfO₂, ZrO₂, a low-k film or any III–V compound but AlN. In our own tests, three new searches in place of the one, with an earlier and less thorough way of following them up, moved 102 barriers by 4 kJ/mol (6%) on average, 13 of them by over 10, and by at most 26. Converging and vibrating the structures again in a triple-zeta basis on every atom moved 21 smaller cases' barriers by 1.2 kJ/mol (1.4%) on average, and by at most 4. The forces leave out the grid's response. Adding it, on a finer grid, moved 34 structures' free energies by 0.3 kJ/mol on average (0.4% of a typical barrier), and by at most 3.", "separate_reactants": {"about": "The zero of every level is the cluster alone at 1 mol/L, and the etchant together with its waters at 13.8 mol/L, which is pure water's 55.3 shared among such clusters, each in the continuum.", "cluster": {"centre": "Si2", "centre's_charge": 1.74, "centre's_neighbours": [{"atoms": "Si2–C3", "group": "CH₃, which leaves", "length_ang": 1.857, "bond_order": 0.8, "charge": -0.94}, {"atoms": "Si2–C1", "group": "CH₃", "length_ang": 1.849, "bond_order": 0.83, "charge": -0.93, "angle_from_the_leaving_atom": 115}, {"atoms": "Si2–O4", "group": "OH", "length_ang": 1.668, "bond_order": 0.74, "charge": -0.92, "hydrogen_bonds_accepted": 0, "angle_from_the_leaving_atom": 110}, {"atoms": "Si2–O5", "group": "OH", "length_ang": 1.668, "bond_order": 0.74, "charge": -0.92, "hydrogen_bonds_accepted": 0, "angle_from_the_leaving_atom": 110}], "highest_filled_eV": -10.526, "lowest_empty_eV": 0.818}, "etchant_with_its_waters": {"molecules": "4 H₂O", "highest_filled_eV": -11.552}}, "mechanism": "dissociative: the bond breaks before the new group binds", "lowest_path_found": [{"point": "the reactants' complex", "molecules": "SiC₂H₈O₂ + 4 H₂O", "free_energy_at_25_C_kJ_per_mol": {"ωB97M-V": 12.0, "PBE0-D3(BJ)": 7.7, "r²SCAN-D4": 6.5, "LC-ωPBE-D3(BJ)": 12.4, "CCSD(T)": 14.0, "ωB97M-V in C-PCM": 9.2}, "energy_without_thermal_terms_by_ωB97M-V_kJ_per_mol": -36.4, "centre": "Si2", "centre's_charge": 1.71, "centre's_neighbours": [{"atoms": "Si2–C5", "group": "CH₃, which leaves", "length_ang": 1.853, "bond_order": 0.82, "charge": -0.92}, {"atoms": "Si2–C1", "group": "CH₃", "length_ang": 1.853, "bond_order": 0.82, "charge": -0.92, "angle_from_the_leaving_atom": 115}, {"atoms": "Si2–O3", "group": "OH", "length_ang": 1.669, "bond_order": 0.73, "charge": -0.9, "hydrogen_bonds_accepted": 1, "angle_from_the_leaving_atom": 106}, {"atoms": "Si2–O4", "group": "OH", "length_ang": 1.669, "bond_order": 0.73, "charge": -0.9, "hydrogen_bonds_accepted": 1, "angle_from_the_leaving_atom": 111}]}, {"point": "saddle 1", "what": "Between the two ends of its descents, Si2–C5 breaks, H14 moves from O9 to O7, H21 moves from O7 to C5 and H24 moves from O4 to O9.", "unstable_mode_per_cm": "1224i", "that_mode_mostly_changes": ["O7–H21", "C5–H21"], "free_energy_at_25_C_kJ_per_mol": {"ωB97M-V": 202.9, "PBE0-D3(BJ)": 189.3, "r²SCAN-D4": 175.2, "LC-ωPBE-D3(BJ)": 203.0, "CCSD(T)": 215.4, "ωB97M-V in C-PCM": 208.7}, "energy_without_thermal_terms_by_ωB97M-V_kJ_per_mol": 157.6, "centre": "Si2", "centre's_charge": 1.73, "centre's_neighbours": [{"atoms": "Si2–C5", "group": "CH₄, which leaves", "length_ang": 2.047, "bond_order": 0.44, "charge": -0.92}, {"atoms": "Si2–C1", "group": "CH₃", "length_ang": 1.852, "bond_order": 0.81, "charge": -0.92, "angle_from_the_leaving_atom": 99}, {"atoms": "Si2–O3", "group": "OH", "length_ang": 1.652, "bond_order": 0.76, "charge": -0.93, "hydrogen_bonds_accepted": 0, "angle_from_the_leaving_atom": 106}, {"atoms": "Si2–O4", "group": "O", "length_ang": 1.583, "bond_order": 1.03, "charge": -1.07, "hydrogen_bonds_accepted": 2, "angle_from_the_leaving_atom": 111}], "other_changing_bonds": [{"atoms": "C5–H21", "length_ang": 1.334, "bond_order": 0.46}, {"atoms": "O7–H21", "length_ang": 1.351, "bond_order": 0.31}]}, {"point": "intermediate 1", "what": "an intermediate with the bond broken and nothing in its place", "molecules": "SiCH₄O₂ + CH₄ + 4 H₂O", "free_energy_at_25_C_kJ_per_mol": {"ωB97M-V": 112.5, "PBE0-D3(BJ)": 110.2, "r²SCAN-D4": 100.2, "LC-ωPBE-D3(BJ)": 122.3, "CCSD(T)": 117.8, "ωB97M-V in C-PCM": 112.2}, "energy_without_thermal_terms_by_ωB97M-V_kJ_per_mol": 76.9, "centre": "Si2", "centre's_charge": 1.77, "centre's_neighbours": [{"atoms": "Si2–C5", "group": "CH₄, which leaves", "length_ang": 3.249, "bond_order": 0, "charge": -0.68}, {"atoms": "Si2–C1", "group": "CH₃", "length_ang": 1.831, "bond_order": 0.88, "charge": -0.93, "angle_from_the_leaving_atom": 91}, {"atoms": "Si2–O3", "group": "OH", "length_ang": 1.595, "bond_order": 0.92, "charge": -0.91, "hydrogen_bonds_accepted": 0, "angle_from_the_leaving_atom": 88}, {"atoms": "Si2–O4", "group": "O", "length_ang": 1.542, "bond_order": 1.27, "charge": -1.03, "hydrogen_bonds_accepted": 1, "angle_from_the_leaving_atom": 93}], "imaginary_modes_counted_as_real_per_cm": ["23i"]}, {"point": "held point 1", "what": "No lower saddle was found for this part, in which Si2–O8 forms. In its place this is the structure relaxed with Si2–O8 held apart, from which DFT falls to the bonded side when it's let go.", "force_left_on_that_bond_eV_per_ang": 0.05, "free_energy_at_25_C_kJ_per_mol": {"ωB97M-V": 114.7, "PBE0-D3(BJ)": 113.9, "r²SCAN-D4": 104.5, "LC-ωPBE-D3(BJ)": 123.0, "CCSD(T)": 119.2, "ωB97M-V in C-PCM": 115.4}, "energy_without_thermal_terms_by_ωB97M-V_kJ_per_mol": 86.4, "centre": "Si2", "centre's_charge": 1.77, "centre's_neighbours": [{"atoms": "Si2–C5", "group": "CH₄, which leaves", "length_ang": 3.26, "bond_order": 0, "charge": -0.68}, {"atoms": "Si2–C1", "group": "CH₃", "length_ang": 1.831, "bond_order": 0.88, "charge": -0.93, "angle_from_the_leaving_atom": 89}, {"atoms": "Si2–O3", "group": "O", "length_ang": 1.54, "bond_order": 1.28, "charge": -1.03, "hydrogen_bonds_accepted": 1, "angle_from_the_leaving_atom": 95}, {"atoms": "Si2–O4", "group": "OH", "length_ang": 1.597, "bond_order": 0.9, "charge": -0.9, "hydrogen_bonds_accepted": 0, "angle_from_the_leaving_atom": 88}, {"atoms": "Si2–O8", "group": "OH₂", "length_ang": 3.768, "bond_order": 0, "charge": -0.84, "hydrogen_bonds_accepted": 0, "angle_from_the_leaving_atom": 156}]}, {"point": "the products' complex", "molecules": "SiCH₆O₃ + CH₄ + 3 H₂O", "free_energy_at_25_C_kJ_per_mol": {"ωB97M-V": -81.7, "PBE0-D3(BJ)": -77.3, "r²SCAN-D4": -87.7, "LC-ωPBE-D3(BJ)": -76.0, "CCSD(T)": -80.9, "ωB97M-V in C-PCM": -82.5}, "energy_without_thermal_terms_by_ωB97M-V_kJ_per_mol": -123.4, "centre": "Si2", "centre's_charge": 1.83, "centre's_neighbours": [{"atoms": "Si2–C5", "group": "CH₄, which leaves", "length_ang": 4.347, "bond_order": 0, "charge": -0.67}, {"atoms": "Si2–C1", "group": "CH₃", "length_ang": 1.841, "bond_order": 0.81, "charge": -0.94}, {"atoms": "Si2–O3", "group": "OH", "length_ang": 1.642, "bond_order": 0.78, "charge": -0.94, "hydrogen_bonds_accepted": 0}, {"atoms": "Si2–O4", "group": "OH", "length_ang": 1.672, "bond_order": 0.69, "charge": -0.89, "hydrogen_bonds_accepted": 1}, {"atoms": "Si2–O7", "group": "OH", "length_ang": 1.641, "bond_order": 0.77, "charge": -0.94, "hydrogen_bonds_accepted": 0}]}], "barrier": {"at_25_C_kJ_per_mol": {"ωB97M-V": 202.9, "PBE0-D3(BJ)": 189.3, "r²SCAN-D4": 175.2, "LC-ωPBE-D3(BJ)": 203.0, "CCSD(T)": 215.4, "ωB97M-V in C-PCM": 208.7}, "range_over_the_methods_kJ_per_mol": 40.2, "that_range_as_percent_of_ωB97M-V's_barrier": 20, "by_ωB97M-V_it_runs": "from the separate reactants to saddle 1", "its_parts_by_ωB97M-V_kJ_per_mol": {"energy_in_a_vacuum": 154.6, "the_continuum": 2.9, "zero_point_energy": -1.3, "thermal_enthalpy": -3.7, "minus_T_times_entropy": 50.3}, "the_same_rise_by_the_structures'_B3LYP-D4_kJ_per_mol": 192.8}, "rates": [{"celsius": 25, "barrier_by_ωB97M-V_kJ_per_mol": 202.9, "log10_of_the_rate_per_second_in_pure_water": {"ωB97M-V": -22.7, "PBE0-D3(BJ)": -20.4, "r²SCAN-D4": -17.9, "LC-ωPBE-D3(BJ)": -22.8, "CCSD(T)": -24.9, "ωB97M-V in C-PCM": -23.8}}, {"celsius": 80, "barrier_by_ωB97M-V_kJ_per_mol": 212.6, "log10_of_the_rate_per_second_in_pure_water": {"ωB97M-V": -18.6, "PBE0-D3(BJ)": -16.6, "r²SCAN-D4": -14.5, "LC-ωPBE-D3(BJ)": -18.6, "CCSD(T)": -20.4, "ωB97M-V in C-PCM": -19.4}}, {"celsius": 160, "barrier_by_ωB97M-V_kJ_per_mol": 226.8, "log10_of_the_rate_per_second_in_pure_water": {"ωB97M-V": -14.4, "PBE0-D3(BJ)": -12.8, "r²SCAN-D4": -11.0, "LC-ωPBE-D3(BJ)": -14.4, "CCSD(T)": -15.9, "ωB97M-V in C-PCM": -15.1}}], "another_path": {"mechanism": "direct: no adduct of the new group was found to lie on the path", "points": ["the reactants' complex", {"point": "saddle 2", "what": "Between the two ends of its descents, Si2–O9 forms, Si2–C5 breaks, H13 moves from O3 to O8 and H22 moves from O8 to C5.", "unstable_mode_per_cm": "1120i", "that_mode_mostly_changes": ["O8–H22", "C5–H22"], "free_energy_at_25_C_kJ_per_mol": {"ωB97M-V": 221.9, "PBE0-D3(BJ)": 209.5, "r²SCAN-D4": 199.2, "LC-ωPBE-D3(BJ)": 220.4, "CCSD(T)": 230.8, "ωB97M-V in C-PCM": 232.7}, "energy_without_thermal_terms_by_ωB97M-V_kJ_per_mol": 189.2, "centre": "Si2", "centre's_charge": 1.74, "centre's_neighbours": [{"atoms": "Si2–C5", "group": "CH₄, which leaves", "length_ang": 2.065, "bond_order": 0.44, "charge": -0.9}, {"atoms": "Si2–C1", "group": "CH₃", "length_ang": 1.846, "bond_order": 0.8, "charge": -0.93, "angle_from_the_leaving_atom": 105}, {"atoms": "Si2–O3", "group": "O", "length_ang": 1.58, "bond_order": 1.04, "charge": -1.08, "hydrogen_bonds_accepted": 2, "angle_from_the_leaving_atom": 111}, {"atoms": "Si2–O4", "group": "OH", "length_ang": 1.66, "bond_order": 0.73, "charge": -0.88, "hydrogen_bonds_accepted": 1, "angle_from_the_leaving_atom": 99}], "other_changing_bonds": [{"atoms": "C5–H22", "length_ang": 1.305, "bond_order": 0.48}, {"atoms": "O8–H22", "length_ang": 1.382, "bond_order": 0.29}], "other_imaginary_modes_counted_as_real_per_cm": ["46i"]}, "the products' complex"], "barrier_at_25_C_kJ_per_mol": {"ωB97M-V": 221.9, "PBE0-D3(BJ)": 209.5, "r²SCAN-D4": 199.2, "LC-ωPBE-D3(BJ)": 220.4, "CCSD(T)": 230.8, "ωB97M-V in C-PCM": 232.7}}, "net_reaction": {"about": "That bond's reaction with the neutral reagent, between separate molecules in the continuum with no explicit water, each at 1 mol/L but for water, which is pure. Against eight measured equilibria, ωB97M-V's net reactions are 28 kJ/mol (109%) too favourable for the four in which HF replaces a borate's OH, and 6 (47%) off on average for the rest.", "smiles": "C[Si](C)(O)O + O >> C + C[Si](O)(O)O", "free_energy_at_25_C_kJ_per_mol": {"ωB97M-V": -105.1, "PBE0-D3(BJ)": -99.2, "r²SCAN-D4": -109.5, "LC-ωPBE-D3(BJ)": -100.0, "CCSD(T)": -105.1, "ωB97M-V in C-PCM": -113.1}, "energy_without_thermal_terms_by_ωB97M-V_kJ_per_mol": -95.3}, "other_saddles_or_held_points": {"about": "These are the structures' own B3LYP-D4 energies, with no thermal terms, above the reactants' complex. None is on the paths above.", "list": [{"between": ["the reactants' complex", "an adduct"], "is_a_saddle": true, "energy_kJ_per_mol": 127.6, "changing_bonds_ang": ["Si–O 1.82", "O–H 1.19", "O–H 1.23"]}, {"between": ["the products' complex", "an adduct"], "is_a_saddle": true, "energy_kJ_per_mol": 225.6, "changing_bonds_ang": ["Si–C 2.13", "C–H 1.38", "O–H 1.25"]}]}, "starts_in_the_search": 9349, "series": ["Si–CH₃, with OH or CH₃ on the centre, in which what changes is the number of CH₃ groups on the centre", "Si(CH₃)(OH)₂–CH₃ with each etchant"], "structures_ang": {"the separate cluster": ["C 1.542 0.029 0.908", "Si 0.007 0.351 -0.070", "C -1.054 -1.139 -0.388", "O 0.514 1.004 -1.518", "O -0.861 1.484 0.795", "H 1.293 -0.378 1.901", "H 2.119 0.958 1.053", "H 2.187 -0.698 0.390", "H -1.390 -1.589 0.561", "H -0.496 -1.903 -0.954", "H -1.950 -0.868 -0.972", "H -0.137 1.092 -2.231", "H -1.775 1.659 0.525"], "the reactants' complex": ["C -0.532 0.401 -2.483", "Si 0.218 -0.375 -0.977", "O 1.142 0.731 -0.136", "O -1.066 -0.841 -0.019", "C 1.339 -1.811 -1.318", "O -2.505 1.338 0.878", "O -0.281 2.921 0.607", "O -0.261 -1.927 2.336", "O 1.978 -0.337 2.276", "H -1.158 -0.325 -3.027", "H -1.165 1.260 -2.207", "H 0.253 0.760 -3.169", "H -2.081 0.513 0.537", "H -0.830 -1.305 0.829", "H 1.731 -2.235 -0.379", "H 2.196 -1.500 -1.937", "H 0.799 -2.608 -1.855", "H 0.013 -2.855 2.273", "H -1.156 2.466 0.695", "H -0.399 3.563 -0.109", "H 0.688 1.581 0.108", "H -3.238 1.515 0.268", "H 0.581 -1.413 2.420", "H 1.988 0.358 2.951", "H 1.748 0.124 1.434"], "saddle 1": ["C -2.776 -0.865 1.034", "Si -1.066 -0.444 0.461", "O -0.233 -1.868 0.393", "O -0.945 0.489 -0.812", "C -0.379 0.522 2.130", "O 2.094 -1.415 -1.031", "O 1.841 0.668 0.662", "O 0.428 -0.425 -2.889", "O 0.701 2.529 -0.880", "H -3.357 0.046 1.247", "H -2.759 -1.491 1.939", "H -3.293 -1.424 0.237", "H 0.628 -1.877 -0.083", "H 1.623 1.431 0.056", "H -1.187 1.270 2.088", "H 0.432 1.078 2.638", "H -0.619 -0.290 2.833", "H 2.856 -1.948 -1.304", "H 1.637 -1.100 -1.857", "H 2.078 -0.089 0.063", "H 0.668 0.482 1.305", "H -0.132 -0.056 -2.139", "H 0.734 0.349 -3.384", "H 0.000 1.805 -0.917", "H 1.024 2.623 -1.788"], "intermediate 1": ["C 0.865 1.156 -3.145", "Si 0.416 0.213 -1.642", "O 1.679 -0.062 -0.706", "O -1.006 -0.317 -1.367", "C -0.088 2.967 0.005", "O -0.623 -0.150 2.741", "O -1.884 -1.584 0.769", "O 1.573 -1.304 1.522", "O 0.060 -3.522 0.883", "H 1.608 1.931 -2.904", "H 1.319 0.463 -3.875", "H -0.026 1.612 -3.599", "H 0.882 -0.823 2.042", "H -0.197 2.132 0.712", "H -0.794 2.847 -0.831", "H 0.944 3.005 -0.373", "H -0.314 3.910 0.525", "H 1.626 -0.573 0.188", "H -0.714 0.796 2.549", "H -1.599 -1.103 -0.064", "H -2.839 -1.728 0.689", "H -1.200 -0.602 2.077", "H -0.743 -2.946 0.862", "H -0.092 -4.142 1.613", "H 1.146 -2.175 1.328"], "held point 1": ["C 0.555 -2.865 0.766", "Si 0.312 -1.147 0.182", "O 0.274 -0.751 -1.306", "O 0.077 -0.140 1.399", "C 3.513 -0.632 0.521", "O -2.422 2.052 -0.753", "O -0.541 2.355 1.163", "O -3.358 -0.315 0.389", "O -0.719 1.292 -2.677", "H -0.436 -3.317 0.951", "H 1.076 -3.463 0.005", "H 1.118 -2.876 1.710", "H -2.947 -0.325 1.266", "H -0.133 0.851 1.281", "H 3.160 -0.880 1.533", "H 3.034 0.296 0.174", "H 4.602 -0.485 0.545", "H -3.023 2.760 -1.030", "H -1.867 1.822 -1.549", "H -1.243 2.367 0.461", "H 0.183 2.896 0.814", "H -3.057 0.532 -0.012", "H 3.283 -1.456 -0.170", "H -0.328 0.514 -2.185", "H -1.115 0.915 -3.477"], "the products' complex": ["C -3.255 -0.038 1.263", "Si -1.603 -0.287 0.490", "O -0.516 -0.655 1.665", "O -1.094 1.076 -0.333", "C 2.040 2.057 0.853", "O 1.805 -1.705 0.713", "O -1.697 -1.453 -0.661", "O 0.684 0.830 -2.449", "O 0.760 -1.803 -1.837", "H -3.215 0.771 2.010", "H -3.595 -0.955 1.771", "H -4.004 0.235 0.502", "H 0.361 -1.026 1.382", "H -0.829 1.846 0.195", "H 1.349 2.827 0.480", "H 1.578 1.536 1.704", "H 2.244 1.332 0.052", "H 1.541 -1.837 -0.229", "H 1.964 -2.597 1.057", "H 0.977 -2.405 -2.565", "H -0.868 -1.683 -1.148", "H 0.052 0.996 -1.710", "H 1.496 1.290 -2.186", "H 0.844 -0.880 -2.193", "H 2.979 2.530 1.174"], "saddle 2": ["C -0.271 -1.737 -0.180", "Si 0.480 -0.177 0.461", "O -0.395 1.139 0.433", "O 1.154 -0.547 1.932", "C 2.216 0.076 -0.630", "O -2.212 1.390 2.347", "O -0.910 -0.043 -3.811", "O 0.413 1.482 -2.017", "O -1.192 -0.824 3.730", "H 0.428 -2.585 -0.109", "H -0.567 -1.614 -1.234", "H -1.175 -1.978 0.402", "H -0.173 1.607 -1.219", "H 1.577 0.170 2.430", "H 2.451 -0.976 -0.401", "H 2.792 0.759 0.009", "H 2.643 0.163 -1.649", "H -1.526 1.344 1.614", "H -2.036 2.223 2.809", "H -1.160 -0.879 -3.385", "H -1.750 0.339 -4.111", "H 1.271 0.653 -1.320", "H -0.104 0.940 -2.674", "H -0.343 -0.893 3.257", "H -1.614 -0.033 3.318"]}, "run_times": ["search by a learned potential (OrbMol-v2) plus a model of solvation (25 atoms): 883 s on 32 vCPUs (Intel Xeon).", "convergence of saddles, with the descents to their ends, by B3LYP-D4 in C-PCM water, in PySCF, 5 runs (25 atoms): 384 to 777 s each on 8 vCPUs (AMD EPYC, Intel Xeon).", "relaxation of the lowest candidates by B3LYP-D4 in C-PCM water, in PySCF, 3 runs (25 atoms): 209 to 387 s each on 8 vCPUs (AMD EPYC).", "vibrations by B3LYP-D4 in C-PCM water, in PySCF, 6 runs (25 atoms): 414 to 669 s each on 16 vCPUs (AMD EPYC, Intel Xeon).", "search by a learned potential (OrbMol-v2) plus a model of solvation, 3 runs (11 to 13 atoms): 84 to 287 s each on 16 vCPUs (AMD EPYC).", "relaxation of the lowest candidates by B3LYP-D4 in C-PCM water, in PySCF, 5 runs (3 to 13 atoms): 17 to 133 s each on 4 vCPUs (AMD EPYC).", "vibrations by B3LYP-D4 in C-PCM water, in PySCF, 5 runs (3 to 13 atoms): 7 to 235 s each on 4 vCPUs (AMD EPYC, Intel Xeon).", "search by a learned potential (OrbMol-v2) plus a model of solvation, 2 runs (3 to 5 atoms): 10 to 12 s each on 4 vCPUs (AMD EPYC).", "def2-TZVPD single points in PySCF, in four functionals in SMD water, and in ωB97M-V also in C-PCM and a vacuum, 11 runs (3 to 25 atoms): 18 to 654 s each on 4 vCPUs (AMD EPYC, Intel Xeon)."]}